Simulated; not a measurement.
{"formula": "HfTeS", "space_group": "Aem2", "property": "band gap", "method": {"name": "HSE06, without phonons or spin–orbit coupling, but for the values that name the coupling", "program": "dft", "known_error": "In our tests on 27 semiconductors to which it gave under 1 eV, HSE06 missed the measured gap by 0.2 eV on average."}, "notes": ["The change that spin–orbit coupling makes to the gap is from HSE06 made self-consistent with it.", "The gap with the coupling is the one to compare with measurement.", "In our tests on 16 gaps under 4 eV, HSE06 with the coupling was 0.2 eV narrower than measured on average, and it can be 1 eV narrower in an ionic crystal.", "Coordinates of k are in the reciprocal axes of the conventional cell."], "caution": "The crystal's structure or ground state is in some doubt; see the notes after the results.", "structure": {"cell": {"a": 13.022, "b": 3.81, "c": 6.571}, "sites": [["Hf", "4c", 0.2195, 0.25, 0], ["Te", "4c", 0.3631, 0.25, 0.3343], ["S", "4c", 0.1209, 0.25, 0.6667]], "relaxed_in": "r²SCAN+rVV10", "starting_structure": "a calculated one from the Alexandria database"}, "values": {"band_gap_eV": 0.33, "gap_type": "indirect", "valence_top_at": "Γ", "conduction_bottom_at": "zone-boundary point k = (0, 0, 1)", "least_direct_gap_eV": 1.1, "least_direct_gap_at": "Γ", "band_gap_with_spin_orbit_eV": 0.1, "least_direct_gap_with_spin_orbit_eV": 0.84}, "ground_state": {"method": "r²SCAN+rVV10", "program": "dft", "energy_above_hull_meV_per_atom": 28, "band_gap_eV": 0.0, "band_gap_with_spin_orbit_eV": 0.0, "magnetic_order": "none"}, "notes_on_the_results": {"notes": ["The remaining notes are on the crystal's structure and ground state.", "Another structure of this formula, one from the Materials Project in space group P3m1, lies 8 meV per atom below the crystal.", "The ground state's bands, in r²SCAN+rVV10, touch or overlap only slightly, and that functional can close a real gap.", "Spin–orbit coupling takes the ground state's density of states at the Fermi level from 0.03 to 0.11 per eV per atom."]}, "run_times": {"this_property": ["HSE06 single point with band energies (6 atoms, 96 k-points, bands at 1 k-point): 24 s on 16 vCPUs (AMD EPYC).", "HSE06+SOC single point (6 atoms, 96 k-points): 1.8 min on 16 vCPUs (AMD EPYC).", "HSE06+SOC single point with band energies (6 atoms, 96 k-points, bands at 4 k-points): 3.4 min on 16 vCPUs (AMD EPYC).", "Together these used 89 vCPU-minutes."]}}